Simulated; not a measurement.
{"formula": "Ti3Te2Se2", "space_group": "C2/m", "property": "electric field gradients and quadrupole couplings", "method": {"name": "r²SCAN", "program": "dft", "known_error": "In our tests on 74 crystals, none a known magnet or with a U, 83 quadrupole couplings lay typically 10% from the measured ones, but small ones can be far off, and in four salts with nearly degenerate d orbitals Fe's Mössbauer splittings were mostly 1.6 to 3 times too large."}, "notes": ["The gradients are for atoms at rest. Vzz is the tensor's principal value of largest size. A coupling is the size of eQVzz/h, for the isotope's tabulated quadrupole moment Q (Stone, IAEA, INDC(NDS)-0833, 2021). A site's number counts its element's sites in the structure's order.", "Spin–orbit coupling is left out, which can move the gradients at and beside Te. In our tests it moved some heavy elements' by next to nothing, and Bi's in Bi₂Se₃ by over half.", "The gradients are those of the magnetic state, whose order, uneven filling of the orbitals or slight distortion can give a site a gradient or an asymmetry that the structure's symmetry forbids. Where it makes a site's atoms differ, the largest is given. An NQR line leaves out the hyperfine field of that order, which would split it.", "The remaining notes are on the crystal's structure and ground state.", "Without a U, r²SCAN can turn an insulating sulfide or selenide with moments into a metal, as r²SCAN did GaV₄S₈ in our tests, though most such metals had no gap in HSE06 either.", "r²SCAN can give a metal moments that are too large, or that the real one lacks, and can choose the wrong order."], "caution": "Some of these results are doubtful; see the notes after them.", "structure": {"cell": {"a": 13.972, "b": 3.782, "c": 6.778, "beta": 117.04}, "sites": [["Ti", "2a", 0, 0, 0], ["Ti", "4i", 0.2538, 0, 0.1929], ["Te", "4i", 0.3666, 0, 0.6886], ["Se", "4i", 0.1168, 0, 0.7886]], "relaxed_in": "r²SCAN", "starting_structure": "a calculated one from the Materials Project"}, "values": {"sites": {"Ti1": {"Vzz_1e21_V_per_m2": 5.12, "asymmetry": 0.63, "Vzz_axis": "along b", "isotope": "49Ti", "quadrupole_coupling_size_MHz": 30.6, "highest_NQR_line_MHz": 6.28}, "Ti2": {"Vzz_1e21_V_per_m2": -2.43, "asymmetry": 0.62, "Vzz_axis": "at 29° to its shortest bond (to Se)", "isotope": "49Ti", "quadrupole_coupling_size_MHz": 14.5, "highest_NQR_line_MHz": 2.99}, "Te": {"Vzz_1e21_V_per_m2": -6.05, "asymmetry": 0.21}, "Se": {"Vzz_1e21_V_per_m2": 2.85, "asymmetry": 0.08}}}, "ground_state": {"method": "r²SCAN", "program": "dft", "energy_above_hull_meV_per_atom": 0, "magnetic_order": "ferrimagnetic"}, "notes_on_the_results": {"notes": ["At Te and Se, a coarser mesh of k-points may change the gradient by up to a quarter, or by 0.04 × 10²¹ V/m² where it is small."]}, "run_times": {"this_property": ["r²SCAN single point with electric field gradients, 2 runs (7 atoms, spin-polarised): 86 s (1,296 k-points) and 2.5 min (2,916 k-points) on 16 vCPUs (AMD EPYC)."]}}